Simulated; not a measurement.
{"formula": "C10H16N6NiO6", "space_group": "P2_1/c", "property": "refractive index and optical absorption", "method": {"name": "r²SCAN+rVV10 by independent particles, moved to HSE06's gap, without excitons, local fields, phonons or spin–orbit coupling", "program": "dft", "known_error": "We have no test on magnets, and in our tests on 54 other crystals with direct gaps over 1.2 eV, it missed the refractive index measured below the gap by 3% on average."}, "notes": ["The onsets share the error of HSE06's gap. In our tests on 44 magnetic insulators of 3d metals, HSE06 missed the measured gap, mostly an edge of absorption, by 0.7 eV on average, and was usually too wide.", "Coordinates of k are in the reciprocal axes of the conventional cell.", "The remaining notes are on the crystal's structure and ground state.", "Without a U, the gap in r²SCAN+rVV10 of a compound with moments on an open d shell can be several times too narrow.", "r²SCAN+rVV10 can choose the wrong magnetic order, or give one to a crystal that really has none."], "caution": "Some of these results are doubtful; see the notes after them.", "values": {"refractive_index_at_long_wavelengths": 1.69, "electronic_permittivity": 2.87, "refractive_index_at_589_nm": 1.73, "refractive_index_at_589_nm_by_polarisation": {"at 46° from c": 1.49, "at 37° from a": 1.82, "along b": 1.87}, "birefringence_at_long_wavelengths": 0.342, "birefringence_at_589_nm": 0.38, "abbe_number": 24, "onset_of_direct_absorption_at_1_per_μm_eV": 4.09, "onset_above_band_gap_eV": 1.05, "onset_of_direct_absorption_at_10_per_μm_eV": 4.41, "direct_absorption_at_589_nm_per_μm": 0, "efficiency_of_an_ideal_solar_cell_0.5_μm_thick_by_direct_absorption_percent": 0.3}, "structure": {"cell": {"a": 5.242, "b": 15.88, "c": 8.907, "beta": 99.46}, "sites": [["Ni", "2a", 0, 0, 0], ["C", "4e", 0.0489, 0.1772, 0.031], ["C", "4e", 0.1257, 0.2382, 0.5206], ["C", "4e", 0.1381, 0.6504, 0.374], ["C", "4e", 0.2683, 0.5455, 0.826], ["C", "4e", 0.4113, 0.6902, 0.2018], ["O", "4e", 0.24, 0.7133, 0.3061], ["O", "4e", 0.3196, 0.5193, 0.6789], ["O", "4e", 0.333, 0.1311, 0.8861], ["N", "4e", 0.1548, 0.115, 0.9622], ["N", "4e", 0.1838, 0.5713, 0.3641], ["N", "4e", 0.1891, 0.1691, 0.5077], ["H", "4e", 0.1262, 0.5963, 0.8148], ["H", "4e", 0.193, 0.0088, 0.3792], ["H", "4e", 0.3247, 0.555, 0.3038], ["H", "4e", 0.304, 0.6556, 0.1059], ["H", "4e", 0.4481, 0.567, 0.8948], ["H", "4e", 0.4462, 0.5593, 0.6475], ["H", "4e", 0.4296, 0.1518, 0.2412], ["H", "4e", 0.485, 0.7491, 0.1643]], "relaxed_in": "r²SCAN+rVV10", "starting_structure": "a measured one from the Crystallography Open Database"}, "ground_state": {"method": "r²SCAN+rVV10", "program": "dft", "energy_above_hull_meV_per_atom": 352, "magnetic_order": "ferromagnetic", "kind_of_order_is_decided_in_this_method": false}, "notes_on_the_results": {"notes": ["Every transition is moved up by 1.58 eV, which makes the least direct gap 3.07 eV, as in HSE06. The band gap in HSE06 is 3.05 eV, and without phonons nothing is absorbed between the two.", "The transition across r²SCAN+rVV10's least direct gap, at the zone-boundary point k = (0.5, 0, 0), is forbidden or nearly so: its Kane energy 2|p|²/m is under 0.01 eV. The first transition at that point whose mean Kane energy is 1 eV or more lies 1.90 eV higher.", "Direct absorption that is under 1 per μm, but can still matter in a thick piece, begins at the least direct gap of 3.07 eV.", "The polarisations' onsets lie close together: their spread, from where one reaches 1 per μm to where all do, is 0.07 eV.", "Up to 10 eV, the mean ε₂, smoothed by 0.1 eV, has 6 peaks, of which the lowest in energy and the most prominent are 1.7 at 4.5 eV, 4.2 at 5.0 eV, 1.4 at 5.7 eV and 2.1 at 7.1 eV.", "Sunlight (AM1.5G) offers 1.6 mA/cm² above the band gap of 3.05 eV, of which a film 500 nm thick on a mirror, with no reflection at its front, absorbs 0.1. With only the radiative loss of a perfect absorber with that gap, a film's efficiency would be 0.3%. That is as uncertain as the absorption near the edge.", "The shift exceeds the gap that it corrects, so the strength of the absorption near the edge is uncertain. Where that absorption is strong, the index is uncertain too, even at long wavelengths. In a magnet one shift for all transitions is crude, and those within an ion's own shell, which colour many such crystals, are missing.", "The remaining notes are on the crystal's structure and ground state.", "The magnetic order is undecided, since the lowest states are too close to rank with confidence."]}, "run_times": {"this_property": ["HSE06 single point with band energies (78 atoms, 12 k-points, bands at 6 k-points, spin-polarised): 92 s on 32 vCPUs (Intel Xeon).", "r²SCAN+rVV10 single point with independent-particle optics (78 atoms, 64 k-points, 334 bands, k·p interpolation between the k-points, spin-polarised): 3.7 min on 16 vCPUs (Intel Xeon).", "r²SCAN+rVV10 single point with independent-particle optics (78 atoms, 64 k-points, 1 k-point for the optics, 102 empty bands, spin-polarised): 6.0 min on 16 vCPUs (Intel Xeon).", "Together these used 3.4 vCPU-hours."]}}